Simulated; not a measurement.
{"formula": "NaLiMgCl4", "space_group": "Imma", "property": "band gap", "method": {"name": "HSE06, without phonons or spin–orbit coupling, but for the values that name the coupling", "program": "dft"}, "notes": ["HSE06's band edges were sought on its k-mesh, at points where the ground state's bands lie at or near their edges, and where its own levels pointed to a narrower gap. So a place that symmetry doesn't fix is usually taken from those bands, and is only rough.", "Coordinates of k are in the reciprocal axes of the conventional cell."], "values": {"band_gap_eV": 6.54, "gap_type": "indirect, but nearly direct", "valence_top_at": "near k = (0, 0.39, 0)", "conduction_bottom_at": "Γ", "least_direct_gap_eV": 6.56, "least_direct_gap_at": "Γ", "band_gap_with_spin_orbit_eV": 6.53}, "structure": {"cell": {"a": 7.55, "b": 7.548, "c": 10.848}, "sites": [["Na", "4c", 0.25, 0.25, 0.25], ["Li", "4e", 0, 0.25, 0.64], ["Mg", "4a", 0, 0, 0], ["Cl", "8h", 0, 0.0023, 0.7721], ["Cl", "8i", 0.231, 0.25, 0.9971]], "relaxed_in": "r²SCAN", "starting_structure": "a calculated one from the Alexandria database"}, "ground_state": {"method": "r²SCAN", "program": "dft", "energy_above_hull_meV_per_atom": 19, "band_gap_eV": 5.93, "magnetic_order": "none"}, "notes_on_the_results": {"notes": ["The gap with spin–orbit coupling is HSE06's, less the 0.01 eV that the coupling takes from the gap in r²SCAN on this structure."], "on_the_method": {"known_error": "In our tests on 19 halides to which it gave over 6 eV, HSE06 was 2 eV narrower than the measured gap on average."}}, "run_times": {"this_property": ["HSE06 single point with band energies (14 atoms, 16 k-points, bands at 5 k-points): 11 s on 16 vCPUs (Intel Xeon).", "r²SCAN+SOC single point with band energies (14 atoms, 3×3×3 k-mesh, with a search for the band edges over many further k-points): 7 s on 16 vCPUs (Intel Xeon).", "Together these used 4.8 vCPU-minutes.", "Of these, the runs added for a study of the band edges with spin–orbit coupling (methods run: r²SCAN+SOC) used 1.9 vCPU-minutes.", "A calculation may also rest on runs that weren't added for it."]}}